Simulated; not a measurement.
{"material": "amorphous SiO₂/largely crystalline HfO₂ with an oxide layer of 75% Ba and 25% Pb", "family": "dipole layers between amorphous silica and largely crystalline hafnia", "design": {"dopant": "Pb", "codopant": "Ba", "share": 75}, "added_cations_1e14_per_cm2": {"Ba": 5.44, "Pb": 1.81}, "method": "Learned potentials made this structure. NEP89 quenched the two films, and PET-MAD relaxed them, and then, with every mass set to 25 u, melted the middle of the stack at 5000 K, held it at 3200 K for 4.5 ps, cooled it to 1400 K in 9 ps and then to 100 K, and relaxed it. r²SCAN at 500 eV (PAW, Γ point, dipole correction) then relaxed it for up to 12 steps, towards 0.12 eV/Å. Atoms tagged 0 stayed where the potentials put them, and those tagged 2 moved as one body. The undoped stacks' and crystalline oxides' values were calculated beforehand in the DFT code, with the same PAW files. A threshold shift is the vacuum step of a blank, which is the same stack with a layer of HfO₂, less this stack's.", "check_against_measurements": "This method missed its check: for six elements, differences between mean shifts were 0.32 V off, where 0.25 was allowed and predicting no change gives 0.44. That supports a large change's direction, and not its size. The other quantities are unchecked. No measured shift was compared for Ba. No measured shift was compared for Pb.", "limits": "There is no silicon channel, gate metal or fixed charge, and the layer was put at the interface by hand. The potentials have no explicit long-range electrostatics. PET-MAD's energies favour large dipoles more than r²SCAN's do, so it probably exaggerates differences between layers. The slab's free faces can set its gap. The melt's height is fixed by an assumed volume for each oxide, which the added thickness mostly repeats.", "note": "This is one small glass. Its step scatters from glass to glass by 0.6 to 1.2 V, depending on the layer, so only the mean of many is a prediction. A state's shares are as the DFT code divides it among the atoms, and another division would give other shares.", "zero_of_the_shifts": "The blank only adds HfO₂ to HfO₂, which should shift nothing, yet its vacuum step lies 0.26 ± 0.05 V from that of the stack with no layer, for an unknown cause. So the zero of these shifts is unsure by about that much, and those from the blank were mostly more negative than the measured ones.", "threshold_shift_of_all_cells_V": {"mean": -1.368, "standard_error": 0.085, "cells": 128, "mean_from_the_stack_with_no_layer": -1.103}, "r2SCAN": {"vacuum_step_hafnia_less_silica_eV": 0.149, "slab_gap_eV": 3.693, "highest_filled_state_shares": {"O": 0.96, "Si": 0.0, "Hf": 0.04, "Pb": 0.0, "Ba": 0.0}, "lowest_empty_state_shares": {"O": 0.42, "Si": 0.03, "Hf": 0.04, "Pb": 0.21, "Ba": 0.3}, "threshold_shift_V": -1.251, "largest_force_left_eV_per_angstrom": 0.063, "dopants": {"Ba": {"effective_coordination_number": 5.54, "oxygen_bond_angstrom": 2.727, "share_of_its_oxygens_on_Si": 0.52, "share_of_its_oxygens_on_Hf": 0.59}, "Pb": {"effective_coordination_number": 3.32, "oxygen_bond_angstrom": 2.315, "share_of_its_oxygens_on_Si": 0.86, "share_of_its_oxygens_on_Hf": 0.14}}, "Si_O_Si_bridges": 42, "oxygens_on_one_Si": 12, "O_O_bonds": 0}, "structure_from_the_learned_potentials": {"cell_angstrom": [10.5, 10.5, 30.0], "elements": "O Si O Si O O Si Si O Si O Si O O O O Si O O O O Si Si O O O Si O O O O O Si O O O O Si O O O O Si O O Si Si Si O O O Si O O Si O O O O O O Si Si O O O O O Si Si Si Si O O O O O Hf O Hf O Hf O O O O Hf O O O Hf O O O Hf Hf O O O O O Hf O O O Hf O O O O O Hf Hf Hf Hf Hf Hf O O Hf O O O O Hf Hf O Hf O O Hf O Hf O O O O Hf Hf Hf O O O O Pb O O O Ba Ba Ba Ba Ba O O O Pb Ba O O", "tags": "1100011110000011101010000110011010101000100101000000110010011111111111001212111211112212122112111112212212221221121221222122121222221111221212111111111111111111", "positions_angstrom": [[5.378, 6.612, 15.957], [7.068, 3.811, 11.064], [5.775, 4.204, 5.703], [0.482, 7.724, 6.346], [7.397, 4.171, 7.713], [2.902, 3.484, 10.056], [5.46, 9.439, 11.003], [4.215, 5.627, 15.386], [6.536, 9.224, 14.749], [7.151, 4.893, 6.266], [1.87, 5.605, 8.582], [2.647, 4.184, 8.592], [4.549, 8.046, 6.604], [10.038, 4.964, 7.578], [6.88, 2.754, 9.806], [6.499, 5.305, 10.661], [6.332, 6.724, 9.98], [0.224, 9.252, 5.802], [7.706, 7.594, 9.767], [6.677, 8.81, 7.717], [8.679, 3.953, 11.23], [1.114, 0.074, 6.254], [10.056, 5.0, 5.946], [2.691, 8.866, 8.507], [0.391, 0.531, 7.623], [9.089, 5.886, 13.789], [10.183, 4.735, 13.787], [0.072, 7.45, 7.922], [1.223, 1.496, 5.473], [10.216, 5.798, 10.092], [10.158, 0.014, 12.658], [8.544, 4.627, 5.442], [2.587, 9.981, 9.686], [0.797, 4.043, 5.466], [9.583, 3.289, 14.224], [3.434, 2.932, 5.757], [6.673, 10.001, 10.079], [5.918, 7.465, 7.235], [4.088, 4.281, 7.856], [10.306, 6.548, 5.464], [5.556, 9.935, 12.503], [8.363, 1.619, 7.808], [0.286, 5.98, 8.602], [0.423, 3.276, 9.987], [2.669, 10.062, 6.308], [1.28, 6.566, 15.382], [9.507, 0.617, 8.43], [7.537, 9.067, 9.063], [5.611, 6.534, 8.527], [2.092, 7.518, 6.294], [8.942, 9.605, 8.535], [4.738, 3.371, 6.66], [1.427, 1.559, 11.581], [9.925, 0.84, 10.019], [7.131, 2.637, 8.197], [1.788, 3.089, 7.72], [0.478, 4.595, 12.332], [5.706, 2.26, 7.43], [6.842, 6.506, 6.298], [0.454, 7.359, 16.533], [3.98, 9.874, 10.506], [0.351, 0.303, 11.268], [5.278, 10.106, 14.152], [5.438, 7.776, 10.909], [4.476, 4.052, 15.802], [1.352, 9.586, 10.706], [6.384, 3.386, 12.441], [2.344, 1.046, 9.303], [1.758, 2.325, 10.184], [10.182, 4.392, 10.927], [1.808, 2.898, 6.082], [3.081, 8.616, 6.942], [8.111, 6.806, 16.345], [2.023, 8.898, 24.554], [5.702, 2.468, 19.793], [5.523, 8.896, 24.55], [3.749, 8.316, 19.079], [0.263, 5.836, 20.357], [9.109, 10.322, 20.927], [3.774, 2.498, 24.116], [1.571, 10.462, 20.823], [0.686, 1.875, 20.377], [10.39, 9.298, 18.404], [5.73, 10.364, 20.855], [3.776, 3.968, 22.725], [7.275, 3.966, 22.734], [4.162, 3.585, 20.402], [2.032, 6.455, 24.498], [3.77, 5.074, 19.075], [0.273, 3.971, 22.737], [7.273, 2.494, 24.121], [0.361, 1.372, 18.522], [5.515, 7.508, 20.64], [9.023, 6.454, 24.505], [3.58, 6.722, 20.326], [0.156, 9.098, 20.37], [8.891, 2.4, 20.296], [7.079, 7.775, 18.646], [2.173, 5.205, 21.006], [2.027, 3.646, 24.546], [7.277, 1.241, 22.534], [9.299, 0.496, 17.547], [3.782, 6.496, 22.54], [0.266, 1.245, 22.539], [0.379, 3.847, 19.715], [5.526, 5.085, 23.022], [0.271, 9.216, 22.74], [7.276, 6.494, 22.543], [3.861, 9.418, 14.497], [3.772, 9.216, 22.733], [9.021, 3.645, 24.554], [7.187, 6.326, 20.292], [8.903, 3.854, 18.906], [3.775, 7.747, 24.127], [6.578, 8.187, 16.474], [0.273, 7.749, 24.134], [9.023, 5.086, 23.03], [1.514, 7.491, 20.162], [5.524, 1.202, 24.486], [7.273, 7.746, 24.13], [3.772, 1.241, 22.534], [8.894, 5.141, 20.931], [7.275, 9.213, 22.736], [5.525, 6.452, 24.5], [9.288, 7.549, 17.823], [0.272, 2.498, 24.124], [0.816, 5.041, 14.989], [5.524, 10.33, 23.017], [0.275, 6.497, 22.548], [9.021, 8.897, 24.558], [2.022, 10.333, 23.023], [5.521, 3.644, 24.547], [5.606, 9.066, 19.346], [7.425, 0.342, 18.683], [2.786, 6.265, 16.045], [10.05, 5.622, 18.348], [2.022, 1.206, 24.491], [9.022, 10.334, 23.024], [7.238, 1.256, 20.421], [2.026, 5.087, 23.024], [10.162, 0.417, 15.775], [9.019, 1.203, 24.497], [8.524, 2.566, 17.382], [5.518, 5.067, 20.987], [4.397, 3.087, 13.401], [1.282, 7.55, 14.136], [7.295, 4.984, 18.832], [2.576, 2.501, 19.949], [9.292, 8.594, 14.286], [5.872, 1.762, 17.088], [1.887, 3.969, 17.605], [7.442, 4.642, 15.295], [3.181, 7.714, 12.647], [5.357, 1.175, 14.575], [8.398, 9.231, 16.799], [5.318, 9.561, 17.36], [0.58, 1.636, 14.266], [2.581, 9.126, 16.933], [4.144, 5.622, 13.773], [9.295, 7.464, 20.023]]}, "structure_after_r2SCAN": {"cell_angstrom": [10.5, 10.5, 30.0], "elements": "O Si O Si O O Si Si O Si O Si O O O O Si O O O O Si Si O O O Si O O O O O Si O O O O Si O O O O Si O O Si Si Si O O O Si O O Si O O O O O O Si Si O O O O O Si Si Si Si O O O O O Hf O Hf O Hf O O O O Hf O O O Hf O O O Hf Hf O O O O O Hf O O O Hf O O O O O Hf Hf Hf Hf Hf Hf O O Hf O O O O Hf Hf O Hf O O Hf O Hf O O O O Hf Hf Hf O O O O Pb O O O Ba Ba Ba Ba Ba O O O Pb Ba O O", "tags": "1100011110000011101010000110011010101000100101000000110010011111111111001212111211112212122112111112212212221221121221222122121222221111221212111111111111111111", "positions_angstrom": [[5.3, 6.201, 15.767], [7.036, 3.762, 11.062], [5.775, 4.204, 5.703], [0.482, 7.724, 6.346], [7.397, 4.171, 7.713], [2.867, 3.489, 10.06], [5.446, 9.39, 11.008], [4.117, 5.243, 15.228], [6.447, 8.856, 14.692], [7.151, 4.893, 6.266], [1.87, 5.605, 8.582], [2.647, 4.184, 8.592], [4.549, 8.046, 6.604], [10.038, 4.964, 7.578], [6.828, 2.728, 9.786], [6.497, 5.274, 10.655], [6.341, 6.697, 9.981], [0.224, 9.252, 5.802], [7.71, 7.577, 9.75], [6.677, 8.81, 7.717], [8.65, 3.894, 11.131], [1.114, 0.074, 6.254], [10.056, 5.0, 5.946], [2.691, 8.866, 8.507], [0.391, 0.531, 7.623], [9.016, 5.512, 13.714], [10.125, 4.381, 13.698], [0.072, 7.45, 7.922], [1.223, 1.496, 5.473], [10.231, 5.765, 10.094], [10.163, -0.146, 12.619], [8.544, 4.627, 5.442], [2.6, 9.984, 9.687], [0.797, 4.043, 5.466], [9.533, 2.905, 14.019], [3.434, 2.932, 5.757], [6.67, 9.967, 10.095], [5.918, 7.465, 7.235], [4.088, 4.281, 7.856], [10.306, 6.548, 5.464], [5.556, 9.84, 12.508], [8.363, 1.619, 7.808], [0.286, 5.98, 8.602], [0.398, 3.227, 9.894], [2.669, 10.062, 6.308], [1.212, 6.142, 15.304], [9.507, 0.617, 8.43], [7.537, 9.067, 9.063], [5.611, 6.534, 8.527], [2.092, 7.518, 6.294], [8.942, 9.605, 8.535], [4.738, 3.371, 6.66], [1.39, 1.531, 11.568], [9.91, 0.822, 10.016], [7.131, 2.637, 8.197], [1.788, 3.089, 7.72], [0.469, 4.398, 12.264], [5.706, 2.26, 7.43], [6.842, 6.506, 6.298], [0.371, 6.874, 16.472], [3.998, 9.875, 10.48], [0.34, 0.257, 11.254], [5.211, 9.797, 14.15], [5.424, 7.733, 10.89], [4.416, 3.659, 15.588], [1.352, 9.569, 10.661], [6.361, 3.314, 12.43], [2.359, 1.048, 9.297], [1.735, 2.307, 10.181], [10.159, 4.314, 10.869], [1.808, 2.898, 6.082], [3.081, 8.616, 6.942], [7.992, 6.289, 16.261], [1.934, 8.273, 24.464], [5.634, 1.879, 19.778], [5.434, 8.271, 24.46], [3.662, 7.67, 18.988], [0.19, 5.215, 20.279], [8.988, 9.693, 20.836], [3.685, 1.873, 24.026], [1.455, 9.849, 20.696], [0.611, 1.258, 20.234], [10.253, 8.74, 18.348], [5.666, 9.752, 20.761], [3.687, 3.343, 22.635], [7.186, 3.342, 22.644], [4.052, 2.975, 20.344], [1.943, 5.83, 24.408], [3.695, 4.446, 18.962], [0.184, 3.346, 22.648], [7.184, 1.869, 24.031], [0.325, 0.789, 18.363], [5.436, 6.905, 20.559], [8.934, 5.829, 24.416], [3.519, 6.083, 20.24], [0.045, 8.47, 20.298], [8.845, 1.772, 20.158], [7.0, 7.236, 18.554], [2.112, 4.561, 20.911], [1.938, 3.022, 24.456], [7.188, 0.616, 22.444], [9.193, -0.045, 17.463], [3.692, 5.871, 22.45], [0.176, 0.62, 22.45], [0.308, 3.251, 19.605], [5.437, 4.46, 22.932], [0.182, 8.591, 22.65], [7.187, 5.869, 22.453], [3.789, 9.076, 14.388], [3.683, 8.591, 22.643], [8.932, 3.02, 24.464], [7.113, 5.75, 20.203], [8.819, 3.296, 18.822], [3.686, 7.122, 24.037], [6.506, 7.732, 16.38], [0.184, 7.124, 24.044], [8.934, 4.461, 22.94], [1.422, 6.867, 20.079], [5.435, 0.577, 24.396], [7.184, 7.121, 24.04], [3.683, 0.616, 22.444], [8.807, 4.517, 20.827], [7.186, 8.588, 22.646], [5.436, 5.827, 24.41], [9.19, 6.974, 17.731], [0.183, 1.873, 24.034], [0.741, 4.62, 14.916], [5.435, 9.705, 22.927], [0.186, 5.872, 22.458], [8.932, 8.272, 24.468], [1.933, 9.708, 22.933], [5.432, 3.019, 24.457], [5.498, 8.459, 19.267], [7.347, -0.181, 18.558], [2.716, 5.836, 15.965], [9.974, 5.035, 18.232], [1.932, 0.581, 24.401], [8.932, 9.709, 22.934], [7.186, 0.634, 20.35], [1.937, 4.462, 22.934], [9.946, -0.024, 15.634], [8.93, 0.578, 24.407], [8.424, 2.042, 17.282], [5.397, 4.476, 20.891], [4.337, 2.758, 13.344], [1.215, 7.151, 14.074], [7.203, 4.427, 18.732], [2.506, 1.88, 19.784], [9.22, 8.229, 14.178], [5.764, 1.332, 17.125], [1.809, 3.456, 17.504], [7.366, 4.153, 15.187], [3.09, 7.411, 12.554], [5.267, 0.844, 14.643], [8.344, 8.689, 16.682], [5.207, 9.037, 17.303], [0.502, 1.272, 14.316], [2.507, 8.64, 16.944], [3.94, 5.27, 13.625], [9.193, 6.836, 19.932]]}, "run_times": ["melt and quench of 2 cells with the learned potential PET-MAD, 64 runs (160 atoms): 2,989 to 5,808 s each on 4 vCPUs (AMD EPYC, Intel Xeon).", "r²SCAN relaxation, 128 runs (160 atoms): 133 to 1,210 s each on 16 vCPUs (AMD EPYC, Intel Xeon).", "HSE06 single point, 4 runs (160 atoms): 426 to 1,100 s each on 16 vCPUs (AMD EPYC, Intel Xeon)."]}